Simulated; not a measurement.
{"formula": "Rb3Sc(OH)6", "space_group": "R-3c", "property": "Seebeck coefficient against doping and temperature", "of": {"carriers": "holes"}, "method": {"name": "Boltzmann equation at a constant relaxation time, on HSE06's bands with spin–orbit coupling, as our own script fitted them to its levels and r²SCAN's", "program": "The DFT code and BoltzTraP2 26.3.1", "known_error": "In our only tests with gaps over 1 eV in r²SCAN, on three oxides and TiCoSb, whose gaps reach 2.2 eV, it fell short of all 14 measured coefficients, typically by a third."}, "notes": ["BoltzTraP2 interpolated the bands from 50 k-points that symmetry leaves distinct, and misses further points near the edges by about 3 meV.", "Each mass is that of one parabolic band with as many holes and the same conductivity or Seebeck coefficient.", "The values without an axis are for grains of all orientations side by side.", "While one sign of carrier conducts, the coefficient depends on how the relaxation time changes with energy, and not on its length. The second set of values has scattering in proportion to the density of states, which in doped crystals missed measurements by more, nearly always falling short, and sometimes had the wrong sign.", "Doping only moves the Fermi level in the static crystal's bands, which is crude at 10²¹ per cm³. Phonon drag and polarons are left out, and whether the crystal can be so doped or so heated isn't calculated.", "The remaining notes are on the crystal's structure and ground state.", "The gap in r²SCAN is typically 20 to 30% too narrow, by our tests."], "caution": "Some of these results are doubtful; see the notes after them.", "structure": {"cell": {"a": 11.376, "c": 11.408}, "sites": [["Rb", "18e", 0.3792, 0, 0.25], ["Sc", "6b", 0, 0, 0], ["O", "36f", 0.0162, 0.1603, 0.3913], ["H", "36f", 0.0563, 0.158, 0.3177]], "relaxed_in": "r²SCAN", "starting_structure": "a calculated one from the Materials Project"}, "values": {"net_doping_per_cm3": [1e+18, 1e+19, 1e+20, 1e+21], "seebeck_coefficient_microvolt_per_K": {"300 K": [783, 585, 387, 193], "600 K": [843, 644, 446, 248], "900 K": [876, 678, 480, 282]}, "seebeck_coefficient_with_scattering_by_density_of_states_microvolt_per_K": {"300 K": [706, 508, 314, 150], "600 K": [810, 612, 414, 222], "900 K": [862, 663, 465, 269]}, "seebeck_coefficient_by_axis_microvolt_per_K": {"a": {"300 K": [779, 581, 383, 190], "600 K": [838, 639, 441, 243], "900 K": [870, 671, 473, 274]}, "c": {"300 K": [792, 594, 396, 201], "600 K": [854, 655, 457, 259], "900 K": [890, 692, 494, 296]}}, "conductivity_over_relaxation_time_1e18_per_ohm_m_s": {"300 K": [0.0024, 0.024, 0.23, 2.1], "600 K": [0.0016, 0.016, 0.16, 1.5], "900 K": [0.0012, 0.012, 0.12, 1.2]}, "conductivity_over_relaxation_time_by_axis_1e18_per_ohm_m_s": {"a": {"300 K": [0.0025, 0.025, 0.25, 2.3], "600 K": [0.0017, 0.017, 0.17, 1.6], "900 K": [0.0013, 0.013, 0.12, 1.2]}, "c": {"300 K": [0.0021, 0.021, 0.2, 1.9], "600 K": [0.0015, 0.015, 0.15, 1.4], "900 K": [0.0012, 0.012, 0.12, 1.2]}}, "fermi_level_below_the_valence_band_top_eV": {"300 K": [-0.17, -0.11, -0.05, 0.01], "600 K": [-0.41, -0.29, -0.17, -0.04], "900 K": [-0.66, -0.48, -0.3, -0.11]}, "conductivity_mass_in_electron_masses": {"300 K": [12, 12, 12, 13], "600 K": [17, 17, 18, 18], "900 K": [23, 23, 23, 24]}, "seebeck_mass_in_electron_masses": {"300 K": [9.4, 9.4, 9.4, 9.1], "600 K": [7.5, 7.5, 7.4, 7.2], "900 K": [6.5, 6.5, 6.5, 6.3]}, "highest_power_factor_over_relaxation_time_1e10_W_per_m_K2_s": {"300 K": 8.0, "600 K": 9.4, "900 K": 9.5}, "doping_at_that_power_factor_per_cm3": {"300 K": 1e+21, "600 K": 1e+21, "900 K": 1e+21}, "seebeck_coefficient_at_that_power_factor_microvolt_per_K": {"300 K": 193, "600 K": 248, "900 K": 282}, "gap_of_these_bands_eV": 5.47}, "ground_state": {"method": "r²SCAN", "program": "dft", "energy_above_hull_meV_per_atom": 10, "magnetic_order": "none"}, "notes_on_the_results": {"notes": ["The holes are so heavy that they may hop rather than move in bands, which the calculation assumes.", "The bands are r²SCAN's, corrected by a fit to HSE06's own levels at 36 k-points. Near the edges the fit misses a point that is left out of it by about 2 meV, on average.", "The bands have a gap of 5.47 eV, against a gap of 4.39 eV in r²SCAN with spin–orbit coupling.", "Within 0.3 eV of their top, the valence bands have maxima at Γ (one valley), at Γ (one valley, 0.03 eV lower), at the zone-boundary point k = (0.5, 0, 0.5) (3 valleys, 0.07 eV lower), at a point near k = (0, 1, 0.25) (2 valleys, 0.17 eV lower) and further off at other points. Here k is in the reciprocal axes of the conventional cell. Valleys with a barrier of under 15 meV between them count as one.", "The highest power factor is sought among the dopings of 10¹⁷ to 10²¹ per cm³ that give the coefficient the carriers' own sign, and leave the Fermi level within 0.5 eV of the gap. At 300, 600 and 900 K it is still rising at one of those limits."]}, "run_times": {"this_property": ["r²SCAN+SOC single point with band energies, 5 runs (32 atoms, 3×3×3 k-mesh): from 18 s (bands at 3 k-points) to 68 s (bands at 42 k-points) on 16 vCPUs (Intel Xeon), summing to 2.8 min.", "Gaussian-process model of a hybrid's correction to the bands, 3 runs: 1 s each on 4 vCPUs (AMD EPYC), summing to 3 s.", "HSE06+SOC single point with band energies, 5 runs (32 atoms, 3×3×3 k-mesh, bands at 6 k-points, light settings): 3.1 to 6.2 min each on 32 vCPUs (Intel Xeon), summing to 24 min.", "BoltzTraP2, band interpolation and Boltzmann transport (32 atoms, 20 bands, 50 irreducible k-points): 4 s on 4 vCPUs (AMD EPYC).", "BoltzTraP2, band interpolation and search for valleys (32 atoms, 20 bands, 50 irreducible k-points): 2 s on 4 vCPUs (AMD EPYC).", "Together these used 14 vCPU-hours."]}}